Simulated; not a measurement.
{"formula": "Ge3N4", "space_group": "Fd-3m", "property": "point defect", "of": {"defect": "interstitial H"}, "method": {"name": "r²SCAN supercell at one k-point, searched from several starting structures in PBEsol, corrected for its size, and set against HSE06's band edges", "program": "VASP 6.6.1, with our DFT code for the band edges and the permittivity, and pydefect 0.10.1 for the correction", "known_error": "Hydrogen's levels were 0.07 eV from measured ones on average in eight semiconductors, though in wide gaps it came out deep where a shallow state is also seen; formation energies were 0.5 eV off for Schottky and Frenkel pairs, nearly all in halides, and a like calculation of neutral oxygen vacancies was 0.8 eV off."}, "notes": ["Charges from +1 to −1 were calculated, in a supercell of 84 atoms whose images lie 10.1 Å apart. There, at one mean-value k-point, away from Γ, VASP relaxed eleven defect structures with PBEsol, and then, with r²SCAN, the best at each charge that the defect held. A relaxation stops, often at its first step in the second functional, once it is predicted to gain under 4 meV more in the first or 8 meV in the second, and that gain is counted. One that runs out of steps may have up to 50 meV left. The size correction (after Kumagai and Oba) uses a static permittivity of 14.8.", "Only its likeliest places were calculated, so a lower one may have been missed. Only the nearest neighbours are listed, so longer bonds may be left out. HSE06 often makes so wide a gap too narrow, by a few tenths of an eV or, in the widest, by over 2 eV, so levels may lie further from one edge or both than is given, and one just inside the true gap may be missed. The edges' error also passes into the formation energies of charged states, and of those with a shallow or localised carrier.", "The remaining notes are on the crystal's structure and ground state.", "The gap in r²SCAN is typically 20 to 30% too narrow, by our tests."], "caution": "The crystal's structure or ground state is in some doubt; see the notes after the results.", "values": {"host_band_gap_eV": 3.44, "stable_charges": [1, -1], "transition_levels": [{"charges": "+1/-1", "above_valence_band_eV": 2.71, "below_conduction_band_eV": 0.73}], "formation_energy_with_fermi_level_at_valence_band_top_eV": {"+1": 0.19, "-1": 5.62}, "formation_energy_with_fermi_level_in_mid_gap_eV": 1.91, "growth_for_these_energies": {"chemical_potentials_from_elements_at_0_K_eV": {"H": -0.97}, "in_equilibrium_with": ["elemental Ge", "solid Ge₂N₃H from our own calculations"]}}, "structure": {"origin_choice": 2, "cell": {"a": 8.215}, "sites": [["Ge", "8a", 0.125, 0.125, 0.125], ["Ge", "16d", 0.5, 0.5, 0.5], ["N", "32e", 0.2581, 0.2581, 0.2581]], "relaxed_in": "r²SCAN", "starting_structure": "a calculated one from the Materials Project"}, "ground_state": {"method": "r²SCAN", "program": "our DFT code", "energy_above_hull_meV_per_atom": 108, "magnetic_order": "none"}, "notes_on_the_results": {"notes": ["Aligned by the mean electrostatic potential, HSE06's valence-band top lies 0.55 eV below r²SCAN's, and its conduction-band bottom 0.21 eV above r²SCAN's, whose gap is 2.68 eV with the supercell's settings. Unless it is said below, a deep level stays put while those edges move, so its depth changes by that edge's shift.", "The level (+1/−1) takes more than one electron at once (negative U), and there the charge 0 lies 0.70 eV higher by a hydrogen-like estimate.", "At a charge of +1, it has 1 N at 1.04 Å. At a charge of −1, it has 2 Ge at 1.64 Å.", "By these energies the crystal can't form from N₂ at 1000 K and 1 bar (−1.03 eV for N), so the growth that needs the least of that gas is taken, whether or not it is the best. From H₂ gas at 1000 K and 1 bar, whatever else that would form, H⁺ costs −0.07 eV with the Fermi level at the valence-band top.", "The remaining notes are on the crystal's structure and ground state.", "The crystal lies 108 meV per atom above another structure of this formula, one from the Materials Project in space group P31c."]}, "run_times": {"this_property": ["Our DFT code, r²SCAN single point (14 atoms, 4×4×4 k-mesh): 5 s on 4 vCPUs (AMD EPYC).", "Our DFT code, HSE06 single point with band energies (14 atoms, 4×4×4 k-mesh, bands at 1 k-point): 16 s on 16 vCPUs (AMD EPYC).", "Our DFT code, r²SCAN single point with band energies (14 atoms, 5×5×5 k-mesh, bands at 4 k-points): 6 s on 4 vCPUs (AMD EPYC).", "Our DFT code, r²SCAN DFPT Γ-point phonons, permittivity and Born charges with their ground state (14 atoms, 5×5×5 k-mesh, further k-points of its own for the field's response): 42 s on 4 vCPUs (AMD EPYC 9R45).", "pydefect, finite-size charge corrections, 12 runs: 1 to 3 s each on 4 vCPUs (AMD EPYC), summing to 26 s.", "Its runs, timed or not, include those on the perfect crystal, and any on an element, but not those behind its hull of competing phases."]}}